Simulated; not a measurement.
{"formula": "RbLiPbF6", "space_group": "P-31c", "property": "relaxed structure and formation energy", "method": {"name": "r²SCAN", "program": "dft", "known_error": "On oxides and halides in our tests, it missed measured formation enthalpies by 0.07 eV per atom and volumes by 1% on average. Its competing phases and elements may have used any of our builds. Put on one zero, their energies agreed within 0.13 meV per atom in nine of ten, but about one magnetic run in fifty ended in another state."}, "notes": ["A learned potential took the relaxation's first steps, and DFT finished it. No distortion of lower symmetry was looked for, except any that an order of spins or orbitals brings, so the crystal may be unstable against one.", "The values with spin–orbit coupling rest on a further run, with no atom moved. All the others leave it out. In our tests on four compounds of Pb, formation energies lay 0.12 eV per atom below measured enthalpies on average without the coupling, and 0.03 below with it.", "The hull is built from a list of measured and predicted phases of these elements, in the same method. Most of those were relaxed by a learned potential and then loosely by DFT, which in a few left the potential's cell as it was.", "Without spin–orbit coupling, which lowers free atoms of Tl, Pb, Bi and Po, the cohesive energy is too high.", "The formation energy is relative to bcc Rb, bcc Li, fcc Pb and F₂ molecules.", "Our list of phases has no other structure of this formula, so none was compared.", "The gap of a halide in r²SCAN is typically 25 to 35% too narrow, by our tests."], "structure": {"cell": {"a": 5.459, "c": 12.276}, "sites": [["Rb", "2b", 0, 0, 0], ["Li", "2c", "1/3", "2/3", 0.25], ["Pb", "2d", "2/3", "1/3", 0.25], ["F", "12i", 0.0042, 0.3803, 0.1562]], "relaxed_in": "r²SCAN", "before_relaxation": {"source": "a calculated one from the Alexandria database", "space_group": "P-31c", "cell": {"a": 5.603, "c": 12.166}, "sites": [["Rb", "2b", 0, 0, 0], ["Li", "2c", "1/3", "2/3", 0.25], ["Pb", "2d", "2/3", "1/3", 0.25], ["F", "12i", 0.0018, 0.3821, 0.1539]]}}, "values": {"formation_energy_eV_per_atom": -2.61, "energy_above_hull_meV_per_atom": 26, "cohesive_energy_eV_per_atom": 3.77, "band_gap_eV": 4.44, "gap_is_direct": false, "least_direct_gap_eV": 4.46, "density_g_per_cm3": 4.34, "volume_Å3_per_atom": 17.6, "magnetic_order": "none", "formation_energy_with_spin_orbit_eV_per_atom": -2.579, "band_gap_with_spin_orbit_eV": 4.45, "least_direct_gap_with_spin_orbit_eV": 4.45, "dimensions_of_bonding": 3, "is_polar": false, "nearest_neighbours_Å": {"Li–F": 2.05, "Pb–F": 2.08, "Rb–F": 2.82}, "neighbours": {"Rb": "6 F at 2.82 Å [RbF₆ octahedron, angles 79 to 101°]", "Li": "6 F at 2.05 Å [LiF₆ octahedron, angles 81 to 97°]", "Pb": "6 F at 2.08 Å [PbF₆ octahedron, angles 80 to 97°]", "F": "1 Li at 2.05 Å, 1 Pb at 2.08 Å and 1 Rb at 2.82 Å"}, "shortest_distances_of_other_pairs_Å": {"Li–Pb": 3.15}, "lowest_mixture_of_other_formulas": [{"formula": "Li2PbF6", "space_group": "P-31m", "share_of_atoms": 0.5, "formation_energy_eV_per_atom": -2.636, "structure_is_by_analogy": true}, {"formula": "Rb2PbF6", "space_group": "P-3m1", "share_of_atoms": 0.5, "formation_energy_eV_per_atom": -2.636, "structure_is_by_analogy": true}], "energy_above_that_mixture_meV_per_atom": 26}, "notes_on_the_results": {"notes": ["Through its 6 F, Li shares edges with 3 Pb. Through its 6 F, Pb shares edges with 3 Li. That count leaves out Rb.", "The relaxed crystal is itself among the listed phases, one from Alexandria.", "No moments survive from a start with parallel spins.", "The band gap is indirect, from a point near k = (0.33, 0.33, 0.34) to Γ. The least direct gap lies at Γ. Here k is in the reciprocal axes of the conventional cell."]}, "run_times": {"relaxation_and_ground_state": ["The learned potential PET-MAD, first guess at the structure, which DFT may not use (18 atoms): 14 s on 4 vCPUs (Intel Xeon).", "r²SCAN single point, 3 runs (18 atoms): from 4 s (32 k-points) to 17 s (147 k-points) on 4 vCPUs, summing to 29 s.", "r²SCAN relaxation (18 atoms, 48 k-points, 5 steps): 5 s on 16 vCPUs (AMD EPYC).", "r²SCAN single point with band energies (18 atoms, 48 k-points, bands at 36 k-points): 6 s on 16 vCPUs (Intel Xeon).", "r²SCAN single point with band energies (18 atoms, 48 k-points, bands at 15 k-points): 13 s on 4 vCPUs (Intel Xeon).", "r²SCAN+SOC single point with band energies (18 atoms, 32 k-points, bands at 9 k-points): 17 s on 16 vCPUs (Intel Xeon).", "Together these used 11 vCPU-minutes."]}}